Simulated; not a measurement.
{"formula": "Y3Ni4Ga4", "space_group": "Immm", "property": "plasma frequency and Fermi velocity", "method": {"name": "r²SCAN", "program": "The DFT code and BoltzTraP2 26.3.1", "known_error": "In our tests on 28 metals, its plasma frequencies missed the measured ones by 13% in the median and were mostly too high, most of all in the magnets Fe and FeSn, at 1.7 and 2.6 times the measured."}, "notes": ["BoltzTraP2 interpolated the bands from 1296 irreducible k-points. The sums over the Fermi surface are at 300 K, without spin–orbit coupling. The plasma frequency is Drude's, unscreened. All electrons are taken to have one mean free path λ, which isn't calculated. Correlations that make electrons heavier are left out."], "caution": "The crystal's structure or ground state is in some doubt; see the notes after the results.", "values": {"plasma_frequency_eV": 4.42, "rms_fermi_velocity_1e5_m_per_s": 4.49, "resistivity_times_mean_free_path_1e-16_ohm_m2": 11.8, "lowest_plasma_frequency_eV": 3.44, "highest_plasma_frequency_eV": 4.98, "resistivity_times_mean_free_path_along_best_axis_1e-16_ohm_m2": 8.88, "resistivity_times_mean_free_path_along_worst_axis_1e-16_ohm_m2": 20.4}, "structure": {"cell": {"a": 3.854, "b": 4.068, "c": 24.615}, "sites": [["Y", "2a", 0, 0, 0], ["Y", "4j", 0.5, 0, 0.3517], ["Ni", "4i", 0, 0, 0.4524], ["Ni", "4j", 0.5, 0, 0.1934], ["Ga", "4i", 0, 0, 0.2513], ["Ga", "4j", 0.5, 0, 0.0975]], "relaxed_in": "r²SCAN", "starting_structure": "a calculated one from the Alexandria database"}, "ground_state": {"method": "r²SCAN", "program": "dft", "energy_above_hull_meV_per_atom": 57, "magnetic_order": "none"}, "notes_on_the_results": {"notes": ["The plasma frequency is 4.98 eV along a, 4.67 along b and 3.44 along c, with a root mean square of 4.42. On their own k-mesh, these sums have 0.65 states per eV and atom at the Fermi level.", "The resistivity times λ is 8.88 × 10⁻¹⁶ Ω m² along a, 10.8 along b and 20.4 along c, with a harmonic mean of 11.8.", "The remaining notes are on the crystal's structure and ground state.", "Another structure of this formula, one from Alexandria in space group Immm too but with its atoms arranged differently, lies 13 meV per atom below the crystal."]}, "run_times": {"this_property": ["r²SCAN single point with band energies, 8 runs (11 atoms, 240 k-points): from 11 s (bands at 86 k-points) to 45 s (bands at 320 k-points) on 16 vCPUs, summing to 2.7 min.", "BoltzTraP2, band interpolation and Boltzmann transport, 4 runs (11 atoms, 12 bands): from 4 s (86 irreducible k-points) to 11 s (1,296 irreducible k-points) on 4 vCPUs (AMD EPYC), summing to 25 s.", "Together these used 44 vCPU-minutes."]}}